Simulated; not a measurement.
{"material": "amorphous SiO₂/largely crystalline HfO₂ with an oxide layer of 75% Tb and 25% Ti", "family": "dipole layers between amorphous silica and largely crystalline hafnia", "design": {"dopant": "Ti", "codopant": "Tb", "share": 75}, "added_cations_1e14_per_cm2": {"Tb": 5.44, "Ti": 1.81}, "method": "Learned potentials made this structure. NEP89 quenched the two films, and PET-MAD relaxed them, and then, with every mass set to 25 u, melted the middle of the stack at 5000 K, held it at 3200 K for 4.5 ps, cooled it to 1400 K in 9 ps and then to 100 K, and relaxed it. r²SCAN in our DFT code at 500 eV (PAW, Γ point, dipole correction) then relaxed it for up to 12 steps, towards 0.12 eV/Å. Atoms tagged 0 stayed where the potentials put them, and those tagged 2 moved as one body. The undoped stacks' and crystalline oxides' values were calculated beforehand in our DFT code, with the same PAW files. A threshold shift is the vacuum step of a blank, which is the same stack with a layer of HfO₂, less this stack's. The learned potential is poor for open 4f shells, so it melted Y in place of Tb, and only the DFT relaxation tells the two apart. There Tb is trivalent, with its 4f electrons held in the core, so their levels are left out of the gap.", "check_against_measurements": "This method missed its check: for six elements, differences between mean shifts were 0.32 V off, where 0.25 was allowed and predicting no change gives 0.44. That supports a large change's direction, and not its size. The other quantities are unchecked. No measured shift was compared for Tb. Measured with Ti alone, in other stacks: about +0.25 V for 1 nm of its oxide (Maeng et al., Applied Physics Letters 96, 082905, 2010).", "limits": "There is no silicon channel, gate metal or fixed charge, and the layer was put at the interface by hand. The potentials have no explicit long-range electrostatics. PET-MAD's energies favour large dipoles more than r²SCAN's do, so it probably exaggerates differences between layers. The slab's free faces can set its gap. The melt's height is fixed by an assumed volume for each oxide, which the added thickness mostly repeats.", "note": "This is one small glass. Its step scatters from glass to glass by 0.6 to 1.2 V, depending on the layer, so only the mean of many is a prediction. A state's shares are as our DFT code divides it among the atoms, and another division would give other shares.", "caution": "Some of these results are doubtful; see the notes after them.", "zero_of_the_shifts": "The blank only adds HfO₂ to HfO₂, which should shift nothing, yet its vacuum step lies 0.26 ± 0.05 V from that of the stack with no layer, for an unknown cause. So the zero of these shifts is unsure by about that much, and those from the blank were mostly more negative than the measured ones. This layer's mean shift is negative from the blank and positive from the stack with no layer, so the calculation doesn't show which way it moves a threshold.", "threshold_shift_of_all_cells_V": {"mean": -0.257, "standard_error": 0.068, "cells": 128, "mean_from_the_stack_with_no_layer": 0.008}, "r2SCAN": {"vacuum_step_hafnia_less_silica_eV": -1.661, "slab_gap_eV": 3.596, "highest_filled_state_shares": {"O": 0.94, "Si": 0.03, "Hf": 0.0, "Tb": 0.01, "Ti": 0.02}, "lowest_empty_state_shares": {"O": 0.24, "Si": 0.0, "Hf": 0.06, "Tb": 0.02, "Ti": 0.68}, "threshold_shift_V": 0.021, "largest_force_left_eV_per_angstrom": 0.892, "dopants": {"Tb": {"effective_coordination_number": 5.36, "oxygen_bond_angstrom": 2.286, "share_of_its_oxygens_on_Si": 0.28, "share_of_its_oxygens_on_Hf": 0.56}, "Ti": {"effective_coordination_number": 3.86, "oxygen_bond_angstrom": 1.806, "share_of_its_oxygens_on_Si": 0.0, "share_of_its_oxygens_on_Hf": 0.62}}, "Si_O_Si_bridges": 44, "oxygens_on_one_Si": 8, "O_O_bonds": 0}, "HSE06_on_that_structure": {"vacuum_step_hafnia_less_silica_eV": -1.808, "slab_gap_eV": 4.931}, "structure_from_the_learned_potentials": {"cell_angstrom": [10.5, 10.5, 29.0], "elements": "O O Si O Si O Si O O O O Si O Si O O Si O O O O O O Si O O O O Si O O O Si Si Si O O Si O O Si O Si O O Si Si O O Si O Si Si O Si Si O O O O O O O O O O O Si O O Si Si O O Hf Hf O O O Hf Hf O O O O Hf Hf O Hf O Hf Hf O O O O O O O Hf Hf O O O O O O O O O Hf Hf O O O Hf Hf O O Hf O Hf O O O O Hf O Hf Hf O Hf Hf O O O O O Hf O Hf O O O O O Tb Ti Ti O O Tb Tb O O O O Tb O O Tb O O O Tb", "tags": "000011001110110101010000001100001000010110110011101011110100011001001010111221221112122122212111212211112111122112121222212221112221122212121221111111111111111111111", "positions_angstrom": [[2.664, 7.051, 7.389], [5.564, 3.476, 7.861], [6.219, 0.589, 6.891], [2.446, 10.055, 8.801], [4.321, 4.206, 11.667], [6.473, 10.106, 10.042], [6.163, 3.412, 6.36], [1.375, 8.033, 5.356], [6.887, 9.936, 12.819], [6.75, 6.439, 9.899], [4.593, 0.879, 12.423], [8.824, 4.387, 7.178], [4.92, 5.708, 11.772], [5.888, 1.916, 12.423], [7.292, 1.156, 8.003], [0.618, 5.323, 10.836], [5.41, 6.345, 5.867], [4.145, 7.095, 9.727], [6.736, 7.254, 5.557], [0.292, 9.907, 10.149], [0.376, 8.959, 7.608], [8.032, 5.595, 7.858], [9.531, 3.603, 8.418], [0.558, 3.048, 8.44], [3.46, 4.846, 8.439], [6.916, 9.828, 6.156], [5.181, 3.38, 12.741], [6.579, 1.948, 10.915], [0.179, 8.973, 6.009], [4.008, 6.889, 5.172], [3.392, 2.081, 8.461], [5.607, 4.732, 5.543], [1.236, 3.906, 11.273], [7.649, 8.38, 6.348], [3.836, 6.4, 8.316], [9.908, 4.815, 6.038], [5.872, 1.86, 5.894], [3.627, 0.476, 13.692], [5.21, 6.528, 7.465], [1.34, 7.656, 9.697], [9.569, 10.23, 11.136], [7.77, 8.082, 7.958], [5.408, 6.819, 10.706], [9.351, 6.823, 9.73], [9.162, 8.438, 5.71], [3.307, 0.58, 7.838], [7.983, 6.789, 8.909], [10.122, 0.02, 12.642], [0.396, 3.279, 12.509], [0.934, 4.253, 5.932], [2.728, 4.15, 11.866], [4.21, 3.451, 8.724], [7.274, 0.998, 9.724], [8.483, 8.984, 11.133], [1.132, 9.135, 9.028], [6.901, 9.263, 11.365], [0.987, 2.714, 5.31], [4.63, 3.531, 10.255], [1.383, 4.032, 7.461], [1.86, 5.415, 5.299], [4.829, 0.07, 7.586], [1.165, 2.974, 9.939], [8.796, 0.926, 10.299], [2.594, 0.757, 6.383], [7.766, 3.491, 6.379], [6.826, 1.776, 13.731], [0.278, 0.039, 5.503], [2.464, 6.873, 5.769], [5.795, 8.11, 11.549], [0.528, 1.597, 7.692], [0.217, 6.875, 10.594], [1.073, 1.298, 6.162], [4.662, 5.32, 18.113], [1.707, 1.969, 16.756], [8.942, 5.375, 19.652], [2.495, 8.77, 23.407], [1.024, 8.773, 22.013], [0.33, 10.405, 15.754], [8.995, 8.781, 21.806], [2.497, 1.768, 23.406], [9.079, 8.914, 19.72], [2.71, 10.227, 18.769], [9.934, 1.746, 17.966], [1.349, 0.022, 23.827], [1.719, 2.087, 19.261], [2.496, 5.266, 23.404], [10.412, 3.52, 22.291], [1.849, 4.814, 19.069], [7.749, 5.272, 23.391], [3.794, 7.019, 23.776], [5.159, 7.021, 22.301], [3.611, 1.61, 19.654], [3.793, 0.019, 23.782], [4.059, 5.211, 14.994], [7.793, 10.307, 15.834], [9.962, 5.16, 17.927], [8.996, 1.771, 21.809], [7.43, 2.358, 18.338], [1.028, 5.269, 22.008], [5.157, 0.02, 22.303], [3.552, 5.472, 19.758], [6.903, 6.168, 16.681], [5.199, 8.472, 18.036], [2.642, 7.305, 19.422], [3.741, 8.774, 21.821], [7.053, 4.931, 19.272], [10.247, 7.008, 20.143], [4.663, 3.484, 20.115], [9.508, 8.095, 15.074], [6.271, 8.772, 22.007], [5.16, 3.52, 22.3], [0.753, 3.475, 18.015], [9.84, 3.517, 20.035], [6.273, 1.769, 22.014], [10.2, 8.989, 17.917], [10.414, 7.021, 22.289], [4.015, 8.829, 19.54], [9.046, 7.024, 23.759], [6.603, 0.018, 23.825], [7.748, 8.772, 23.392], [8.999, 5.273, 21.806], [6.196, 6.799, 18.374], [1.349, 3.521, 23.827], [9.044, 0.023, 23.769], [3.745, 1.767, 21.82], [4.85, 0.078, 20.221], [1.031, 0.473, 17.922], [7.728, 4.649, 14.308], [7.751, 1.77, 23.397], [10.411, 0.023, 22.294], [3.793, 3.516, 23.776], [6.367, 9.46, 14.612], [8.787, 1.598, 19.618], [6.273, 5.272, 22.006], [6.604, 3.524, 23.822], [1.351, 7.018, 23.822], [5.046, 6.99, 20.216], [9.044, 3.522, 23.762], [6.13, 5.598, 15.024], [3.745, 5.267, 21.82], [5.884, 3.549, 18.28], [1.027, 1.772, 22.012], [6.605, 7.022, 23.82], [10.354, 0.081, 20.084], [7.964, 7.334, 19.136], [2.053, 7.398, 16.313], [0.754, 8.475, 13.734], [2.367, 5.916, 15.39], [9.391, 9.406, 16.187], [7.807, 10.353, 19.549], [1.819, 4.512, 16.438], [0.966, 6.861, 18.159], [0.712, 1.471, 14.015], [4.614, 10.32, 14.817], [2.957, 1.88, 14.248], [5.903, 3.587, 16.205], [2.311, 10.069, 13.434], [7.728, 2.471, 15.479], [0.042, 7.514, 12.04], [1.113, 6.103, 14.106], [3.591, 3.054, 15.959], [4.35, 2.208, 17.904], [6.118, 7.54, 14.513], [9.811, 2.897, 14.971], [9.845, 4.738, 13.844]]}, "structure_after_r2SCAN": {"cell_angstrom": [10.5, 10.5, 29.0], "elements": "O O Si O Si O Si O O O O Si O Si O O Si O O O O O O Si O O O O Si O O O Si Si Si O O Si O O Si O Si O O Si Si O O Si O Si Si O Si Si O O O O O O O O O O O Si O O Si Si O O Hf Hf O O O Hf Hf O O O O Hf Hf O Hf O Hf Hf O O O O O O O Hf Hf O O O O O O O O O Hf Hf O O O Hf Hf O O Hf O Hf O O O O Hf O Hf Hf O Hf Hf O O O O O Hf O Hf O O O O O Tb Ti Ti O O Tb Tb O O O O Tb O O Tb O O O Tb", "tags": "000011001110110101010000001100001000010110110011101011110100011001001010111221221112122122212111212211112111122112121222212221112221122212121221111111111111111111111", "positions_angstrom": [[2.664, 7.051, 7.389], [5.564, 3.476, 7.861], [6.219, 0.589, 6.891], [2.446, 10.055, 8.801], [4.298, 4.302, 11.634], [6.429, 10.252, 10.177], [6.163, 3.412, 6.36], [1.375, 8.033, 5.356], [6.74, 9.874, 13.041], [6.782, 6.474, 9.906], [4.712, 0.966, 12.183], [8.824, 4.387, 7.178], [5.028, 5.739, 11.739], [5.939, 2.068, 12.296], [7.292, 1.156, 8.003], [0.54, 5.433, 10.748], [5.41, 6.345, 5.867], [4.152, 7.107, 9.719], [6.736, 7.254, 5.557], [0.222, 9.911, 10.103], [0.376, 8.959, 7.608], [8.032, 5.595, 7.858], [9.531, 3.603, 8.418], [0.558, 3.048, 8.44], [3.46, 4.846, 8.439], [6.916, 9.828, 6.156], [5.063, 3.428, 12.748], [6.653, 2.168, 10.81], [0.179, 8.973, 6.009], [4.008, 6.889, 5.172], [3.392, 2.081, 8.461], [5.607, 4.732, 5.543], [1.241, 4.057, 11.167], [7.649, 8.38, 6.348], [3.836, 6.4, 8.316], [9.908, 4.815, 6.038], [5.872, 1.86, 5.894], [3.578, 0.679, 13.334], [5.21, 6.528, 7.465], [1.378, 7.717, 9.723], [9.539, 10.316, 11.107], [7.77, 8.082, 7.958], [5.438, 6.882, 10.679], [9.372, 6.96, 9.632], [9.162, 8.438, 5.71], [3.307, 0.58, 7.838], [7.984, 6.803, 8.889], [10.152, 0.171, 12.565], [0.311, 3.503, 12.345], [0.934, 4.253, 5.932], [2.702, 4.413, 11.766], [4.21, 3.451, 8.724], [7.274, 1.08, 9.712], [8.404, 9.125, 11.241], [1.126, 9.167, 9.02], [6.829, 9.379, 11.502], [0.987, 2.714, 5.31], [4.596, 3.546, 10.263], [1.383, 4.032, 7.461], [1.86, 5.415, 5.299], [4.829, 0.07, 7.586], [1.223, 3.038, 9.906], [8.804, 1.002, 10.243], [2.594, 0.757, 6.383], [7.766, 3.491, 6.379], [6.958, 1.944, 13.531], [0.278, 0.039, 5.503], [2.464, 6.873, 5.769], [5.777, 8.158, 11.554], [0.528, 1.597, 7.692], [0.18, 7.0, 10.559], [1.073, 1.298, 6.162], [4.541, 6.121, 17.395], [1.631, 2.389, 16.046], [8.88, 6.056, 18.978], [2.406, 9.534, 22.76], [0.936, 9.537, 21.367], [0.276, 10.712, 15.344], [8.906, 9.545, 21.16], [2.408, 2.532, 22.76], [8.94, 9.627, 19.11], [2.705, 10.927, 18.132], [9.858, 2.396, 17.345], [1.26, 0.785, 23.181], [1.678, 2.764, 18.578], [2.407, 6.03, 22.758], [10.324, 4.283, 21.644], [1.804, 5.521, 18.426], [7.66, 6.035, 22.744], [3.705, 7.782, 23.13], [5.07, 7.784, 21.654], [3.598, 2.382, 18.991], [3.704, 0.783, 23.135], [4.116, 5.533, 14.372], [7.763, 10.787, 15.728], [9.959, 5.793, 17.278], [8.907, 2.534, 21.162], [7.404, 3.141, 17.756], [0.939, 6.032, 21.361], [5.068, 0.784, 21.657], [3.505, 6.202, 19.081], [6.947, 6.046, 16.403], [5.246, 9.303, 17.293], [2.633, 8.053, 18.794], [3.652, 9.538, 21.174], [6.957, 5.793, 18.819], [10.057, 7.717, 19.524], [4.588, 4.275, 19.466], [9.546, 8.297, 15.028], [6.182, 9.535, 21.361], [5.071, 4.283, 21.654], [0.728, 4.11, 17.316], [9.76, 4.242, 19.428], [6.184, 2.532, 21.368], [10.306, 9.655, 17.528], [10.325, 7.784, 21.643], [4.042, 9.576, 18.846], [8.957, 7.787, 23.112], [6.514, 0.782, 23.179], [7.659, 9.535, 22.746], [8.91, 6.036, 21.159], [6.156, 7.527, 17.573], [1.26, 4.284, 23.181], [8.955, 0.787, 23.123], [3.656, 2.531, 21.174], [4.806, 0.833, 19.576], [0.969, 1.069, 17.388], [7.717, 5.307, 13.636], [7.662, 2.533, 22.75], [10.322, 0.787, 21.647], [3.704, 4.28, 23.13], [6.125, 9.872, 14.856], [8.733, 2.327, 19.029], [6.184, 6.035, 21.36], [6.515, 4.288, 23.175], [1.262, 7.781, 23.176], [5.121, 7.775, 19.474], [8.955, 4.286, 23.115], [6.161, 5.877, 14.615], [3.656, 6.03, 21.174], [5.902, 4.421, 17.572], [0.938, 2.535, 21.365], [6.516, 7.786, 23.174], [10.248, 0.803, 19.483], [8.002, 8.186, 17.991], [2.093, 7.89, 15.716], [0.804, 8.757, 13.591], [2.535, 6.316, 14.923], [9.339, 9.773, 15.882], [7.716, 11.11, 18.965], [1.992, 4.863, 15.879], [0.904, 7.554, 17.553], [0.584, 1.892, 13.853], [4.463, 10.991, 14.745], [2.757, 2.078, 13.581], [5.936, 3.96, 15.507], [2.522, 10.005, 13.083], [7.821, 2.711, 15.377], [-0.135, 7.58, 11.999], [1.282, 6.4, 13.703], [3.686, 3.328, 15.188], [4.363, 2.962, 17.278], [5.949, 7.934, 15.044], [9.764, 3.491, 14.777], [9.847, 5.242, 13.413]]}, "notes_on_the_results": {"known_limit": "Where our DFT code holds a lanthanide's 4f shell in the core, it uses pslibrary's PAW files with an added f projector. That projector was set by agreement with VASP, so a repeat in VASP isn't wholly independent. "}, "run_times": ["melt and quench of 2 cells with the learned potential PET-MAD, 64 runs (165 atoms): 2,053 to 5,616 s each on 4 vCPUs (AMD EPYC, Intel Xeon).", "r²SCAN relaxation in our DFT code, 128 runs (165 atoms): 130 to 933 s each on 16 vCPUs (AMD EPYC, Intel Xeon).", "HSE06 single point in our DFT code, 4 runs (165 atoms): 661 to 766 s each on 16 vCPUs (AMD EPYC)."]}